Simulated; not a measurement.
{"formula": "Ni2Pt2Cu", "space_group": "Immm", "property": "Bader charges", "method": {"name": "r²SCAN, with Bader's analysis of the density", "program": "our DFT code", "known_error": "In our tests on over 100 crystals, our DFT code's and VASP's mean charges of an element differed by 0.01 e in the median, and by about 0.3 e at most, in perchlorates, where our DFT code's match a calculation with all the electrons."}, "notes": ["A Bader charge is not an oxidation state: in a salt it's usually smaller, and in an alloy it also counts how the atoms share the space.", "Our own script averages the atoms' charges, and gives any maximum of the density on a bond between two like atoms of a non-metal or metalloid to those atoms.", "Electrons between the atoms, as in an electride, count as an atom's unless the density has a maximum there.", "The values leave out spin–orbit coupling.", "The remaining notes are on the crystal's structure and ground state.", "r²SCAN can give a metal moments that are too large, or that the real one lacks, and can choose the wrong order."], "structure": {"cell": {"a": 2.717, "b": 3.535, "c": 13.323}, "sites": [["Ni", "4i", 0, 0, 0.2044], ["Pt", "4i", 0, 0, 0.3953], ["Cu", "2a", 0, 0, 0]], "relaxed_in": "r²SCAN", "starting_structure": "a calculated one from the Alexandria database"}, "values": {"mean_charges_e": {"Ni": 0.3, "Pt": -0.49, "Cu": 0.38}, "mean_basin_volumes_Å3": {"Ni": 10.3, "Pt": 16.7, "Cu": 9.9}}, "ground_state": {"method": "r²SCAN", "program": "our DFT code", "energy_above_hull_meV_per_atom": 30, "magnetic_order": "ferromagnetic"}, "run_times": {"this_property": ["Our DFT code, r²SCAN single point with Bader charges (5 atoms, 1,620 k-points, spin-polarised): 1.7 min on 4 vCPUs (AMD EPYC)."]}}